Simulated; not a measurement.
{"formula": "Tl2AgAsSe4", "space_group": "P1", "property": "Bader charges", "method": {"name": "r²SCAN+rVV10, with Bader's analysis of the density", "program": "our DFT code", "known_error": "In our tests on over 100 crystals, our DFT code's and VASP's mean charges of an element differed by 0.01 e in the median, and by about 0.3 e at most, in perchlorates, where our DFT code's match a calculation with all the electrons."}, "notes": ["Sites are numbered by element in the order of the structure's list, and are given only where an element's atoms differ by 0.05 e or more.", "A Bader charge is not an oxidation state: in a salt it's usually smaller, and in an alloy it also counts how the atoms share the space.", "Our own script averages the atoms' charges, and gives any maximum of the density on a bond between two like atoms of a non-metal or metalloid to those atoms.", "The values leave out spin–orbit coupling.", "The remaining notes are on the crystal's structure and ground state.", "r²SCAN+rVV10 puts Cu's and Ag's filled d levels too high, so such a compound's gap is typically 0.6 to 1.1 eV too narrow, and can close.", "With spin–orbit coupling a gap in r²SCAN+rVV10 is usually too narrow, so it needn't be nearer the real one than the gap without."], "caution": "The crystal's structure or ground state is in some doubt; see the notes after the results.", "structure": {"cell": {"a": 6.436, "b": 6.779, "c": 6.616, "alpha": 119.26, "beta": 102.52, "gamma": 107.52}, "sites": [["Tl", "1a", 0, 0, 0], ["Tl", "1a", 0.2355, 0.6304, 0.6083], ["Ag", "1a", 0.9541, 0.2123, 0.6702], ["As", "1a", 0.6341, 0.5227, 0.1071], ["Se", "1a", 0.3475, 0.163, 0.6891], ["Se", "1a", 0.604, 0.896, 0.2102], ["Se", "1a", 0.5992, 0.449, 0.411], ["Se", "1a", 1.0197, 0.5969, 1.1057]], "relaxed_in": "r²SCAN+rVV10", "starting_structure": "a calculated one from the Alexandria database"}, "values": {"mean_charges_e": {"Tl": 0.54, "Ag": 0.27, "As": 0.57, "Se": -0.48}, "charges_of_unlike_sites_e": {"Se1": -0.46, "Se2": -0.44, "Se3": -0.53, "Se4": -0.48}, "mean_basin_volumes_Å3": {"Tl": 29.4, "Ag": 21.9, "As": 17.9, "Se": 29.3}}, "ground_state": {"method": "r²SCAN+rVV10", "program": "our DFT code", "energy_above_hull_meV_per_atom": 13, "magnetic_order": "none"}, "notes_on_the_results": {"notes": ["The remaining notes are on the crystal's structure and ground state.", "The crystal's relaxation moved far from the starting structure."]}, "run_times": {"this_property": ["Our DFT code, r²SCAN+rVV10 single point with Bader charges (8 atoms, 6×6×6 k-mesh): 28 s on 16 vCPUs (Intel Xeon)."]}}